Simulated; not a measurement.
{"formula": "PdPt5", "space_group": "P4/mmm", "property": "magnetic moments under pressure", "method": {"name": "r²SCAN, from cells of slightly less and more volume with the shape and atoms relaxed, at 0 K", "program": "dft", "known_error": "In our tests of r²SCAN on three strongly magnetic metals, the net moment's fall with pressure was within 12% of the measured one in two of them, but three times too small in YFe₂, and in 29 crystals whose d ln m/d ln V was 1 or more, another meta-GGA found no magnetic order in half, and typically differed by a factor of two in the rest."}, "notes": ["The values leave out spin–orbit coupling."], "caution": "The crystal's structure or ground state is in some doubt; see the notes after the results.", "values": {"log_moment_slope_with_log_volume": 22.1, "hydrostatic_bulk_modulus_GPa": 245}, "structure": {"cell": {"a": 2.782, "c": 11.804}, "sites": [["Pd", "1a", 0, 0, 0], ["Pt", "1d", 0.5, 0.5, 0.5], ["Pt", "2g", 0, 0, 0.3329], ["Pt", "2h", 0.5, 0.5, 0.1658]], "relaxed_in": "r²SCAN", "starting_structure": "a calculated one from the Alexandria database"}, "ground_state": {"method": "r²SCAN", "program": "dft", "energy_above_hull_meV_per_atom": 13, "magnetic_order": "ferromagnetic", "kind_of_order_is_decided_in_this_method": false}, "notes_on_the_results": {"notes": ["With 2% less and more volume (steps of 0.02 in ln V), and the shape and atoms relaxed, in the same magnetic order, the pressure changes by +5.22 and −4.56 GPa, which is a bulk modulus of 245 GPa. Each 1% of volume changes a by 0.31% and c by 0.38%.", "The integral of the spin density's size, which is 0.24 μB per atom, changes by −41.47% when squeezed and by +47.10% when stretched, so d ln m/d ln V is 22.14. The net moment changes by −0.564 and +0.641 μB per formula unit.", "The remaining notes are on the crystal's structure and ground state.", "The magnetic order is undecided, since the lowest states are too close to rank with confidence. DFT often gives a metal weak moments that the real one lacks, so this one's may not be real.", "Spin–orbit coupling takes the ground state's largest spin moment from 0.29 to 0.16 μB."]}, "run_times": {"this_property": ["r²SCAN relaxation in a fixed cell, 6 runs (6 atoms, 972 k-points, spin-polarised): from 12 s (1 step) to 21 s (3 steps) on 16 vCPUs (AMD EPYC), summing to 1.8 min."]}}